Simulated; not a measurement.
{"formula": "(NH4)2Pt(C2O4)2·2H2O", "space_group": "P2_1/c", "property": "orbital make-up of the electronic states", "method": {"name": "r²SCAN+rVV10, with Löwdin's projections of the states", "program": "our DFT code", "known_error": "In our tests on 61 crystals, our DFT code and VASP agreed within 0.05 eV on a centre and 1 point on a share nine times in ten, but another choice of orbitals often changes a share by 10 to 60% of itself, and typically moves a centre by 0.1 eV, or by 0.3 for an early metal's d and 0.7 for a metal's p."}, "notes": ["Our DFT code projects the states on free atoms' orbitals, made orthogonal by Löwdin's method, and our own script averages over energy, so counts and shares are approximate.", "A shell's centre is the mean energy of the middle 80% of its filled states, over all its element's atoms, and its marks are the means around their 10% and 90% points. Its count includes its share of the bonds, so a formally empty shell has one too.", "Energies are from the valence-band top, and states are counted down to −12 eV. A shell may have gaps between its marks, so its centre is a mean and needn't be a level. Weight in a distant band can pull a mark far out, and the centre too.", "The shares of the highest filled and the lowest empty state are means over any states that are degenerate with them. Those within 0.3 eV can differ, since a flatter band nearby can outweigh that state.", "The rest of the states lies in shells that aren't named, such as most elements' outer s, or in no orbital, as between the atoms. Most metals' empty p shells aren't projected on, so their neighbours' counts and shares take in part of that weight.", "These states are calculated without spin–orbit coupling, which would split Pt 5d.", "The remaining notes are on the crystal's structure and ground state.", "In a crystal of molecules, the gap in r²SCAN+rVV10 was typically 35 to 45% narrower than by G₀W₀ in our tests.", "With spin–orbit coupling a gap in r²SCAN+rVV10 is usually too narrow, so it needn't be nearer the real one than the gap without."], "caution": "Some of these results are doubtful; see the notes after them.", "structure": {"cell": {"a": 6.566, "b": 13.854, "c": 6.136, "beta": 108.8}, "sites": [["N", "4e", 0.434, 0.1485, 0.0203], ["H", "4e", -0.0139, 0.2361, 0.9855], ["H", "4e", 0.1189, 0.1745, 0.4667], ["H", "4e", 0.3072, 0.1871, 0.0442], ["H", "4e", 0.3821, 0.1096, 0.8702], ["H", "4e", 0.4536, 0.699, 0.4859], ["H", "4e", 0.4984, 0.6029, 0.3436], ["Pt", "2a", 0, 0, 0], ["C", "4e", 0.2648, 0.6102, 0.8607], ["C", "4e", 0.2514, 0.5097, 0.9615], ["O", "4e", 0.167, 0.6185, 0.6417], ["O", "4e", 0.1119, 0.2265, 0.5704], ["O", "4e", 0.1324, 0.0524, 0.3201], ["O", "4e", 0.3654, 0.6744, 0.9862], ["O", "4e", 0.3522, 0.0074, 0.6642]], "relaxed_in": "r²SCAN+rVV10", "starting_structure": "a calculated one from the Materials Cloud three-dimensional crystals database, as copied in the data set Massive Atomic Diversity"}, "values": {"filled_shells": {"N 2p": {"electrons_per_atom": 4.2, "centre_eV": -7.38, "lower_mark_eV": -8.2, "upper_mark_eV": -5.1}, "H 1s": {"electrons_per_atom": 0.4, "centre_eV": -7.61, "lower_mark_eV": -8.3, "upper_mark_eV": -5.8}, "Pt 5d": {"electrons_per_atom": 8.4, "centre_eV": -1.19, "lower_mark_eV": -5.8, "upper_mark_eV": -0.1}, "C 2p": {"electrons_per_atom": 1.9, "centre_eV": -7.25, "lower_mark_eV": -11.7, "upper_mark_eV": -3.2}, "O 2p": {"electrons_per_atom": 4.7, "centre_eV": -4.3, "lower_mark_eV": -8.3, "upper_mark_eV": -1.4}}, "shares_within_0.3_eV_of_the_valence_band_top_percent": {"Pt 5d": 66, "O 2p": 27, "C 2p": 3, "the rest": 4}, "shares_within_0.3_eV_of_the_conduction_band_bottom_percent": {"C 2p": 47, "O 2p": 47, "Pt 5d": 1, "H 1s": 1, "the rest": 4}, "shares_of_the_highest_filled_state_percent": {"Pt 5d": 71, "O 2p": 27, "C 2p": 1, "the rest": 2}, "shares_of_the_lowest_empty_state_percent": {"C 2p": 50, "O 2p": 46, "the rest": 4}}, "ground_state": {"method": "r²SCAN+rVV10", "program": "our DFT code", "energy_above_hull_meV_per_atom": 92, "magnetic_order": "none"}, "notes_on_the_results": {"notes": ["What a shell has below the lowest energy that is counted, as in the 2s bands of N, O and F, is left out, so its count can be short. That limit may run through a band here, so the marks and centres of C 2p may depend on it."]}, "run_times": {"this_property": ["Our DFT code, r²SCAN+rVV10 single point with density of states (58 atoms, 60 k-points, 360-point k-mesh for the density of states): 62 s on 16 vCPUs (AMD EPYC)."]}}